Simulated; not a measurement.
{"formula": "GeS2", "space_group": "Fdd2", "property": "cell", "units": {"volume": "Å³ per atom", "a": "Å", "b": "Å", "c": "Å"}, "notes": ["A calculated cell leaves out zero-point and thermal expansion, unless its method names them.", "The starting structure is a calculated one from the Materials Project, with 18 atoms in the primitive cell.", "A method without structure_from relaxed the crystal itself. Its time sums all of its runs on this crystal, with any search of magnetic orders. A method with structure_from starts from that ground state, whose runs its time leaves out, and so does one with relaxed_again_from, which then relaxes the crystal by its own method. Runs on elements and free atoms, which many crystals share, are mostly left out too. Machines differ, so like runs' times can differ severalfold. K-points are counted before symmetry."], "caution": "Some of these results are doubtful; see the notes after them.", "calculated": {"learned potentials": [{"method": "MACE-MPA-0 (a learned potential that was trained on PBE), at its own relaxed structure and not DFT's", "program": "UPET 0.3.1; MACE 0.3.16; ASE 3.30", "calculation": "a look by learned potentials", "values": {"volume": 28.56}, "vCPU_hours": 0.62, "longest_run": "The learned potentials MACE-MPA-0, PET-MAD, PET-OMat and PET-OMATPES, relaxation in each (32 atoms): 1.9 min on 4 vCPUs (AMD EPYC)", "time_is_shared_with": ["PET-MAD", "PET-OMATPES", "PET-OMat"]}, {"method": "PET-MAD (a learned potential that was trained on r²SCAN), at its own relaxed structure and not DFT's", "program": "UPET 0.3.1; MACE 0.3.16; ASE 3.30", "calculation": "a look by learned potentials", "values": {"volume": 26.83}, "vCPU_hours": 0.62, "longest_run": "The learned potentials MACE-MPA-0, PET-MAD, PET-OMat and PET-OMATPES, relaxation in each (32 atoms): 1.9 min on 4 vCPUs (AMD EPYC)", "time_is_shared_with": ["PET-OMATPES", "PET-OMat", "MACE-MPA-0"]}, {"method": "PET-OMat (a learned potential that was trained on PBE), at its own relaxed structure and not DFT's", "program": "UPET 0.3.1; MACE 0.3.16; ASE 3.30", "calculation": "a look by learned potentials", "values": {"volume": 29.46}, "vCPU_hours": 0.62, "longest_run": "The learned potentials MACE-MPA-0, PET-MAD, PET-OMat and PET-OMATPES, relaxation in each (32 atoms): 1.9 min on 4 vCPUs (AMD EPYC)", "time_is_shared_with": ["PET-MAD", "PET-OMATPES", "MACE-MPA-0"]}, {"method": "PET-OMATPES (a learned potential that was trained on r²SCAN), at its own relaxed structure and not DFT's", "program": "UPET 0.3.1; MACE 0.3.16; ASE 3.30", "calculation": "a look by learned potentials", "values": {"volume": 26.65}, "vCPU_hours": 0.62, "longest_run": "The learned potentials MACE-MPA-0, PET-MAD, PET-OMat and PET-OMATPES, relaxation in each (32 atoms): 1.9 min on 4 vCPUs (AMD EPYC)", "time_is_shared_with": ["PET-MAD", "PET-OMat", "MACE-MPA-0"]}], "the local density approximation": [{"method": "LDA", "program": "our DFT code", "values": {"volume": 23.94, "a": 11.645, "b": 22.194, "c": 6.67}, "vCPU_hours": 0.13, "longest_run": "Our DFT code, LDA single point with band energies (18 atoms, 20 k-points, bands at 42 k-points): 21 s on 4 vCPUs (AMD EPYC)"}], "GGAs": [{"method": "AM05", "program": "VASP 6.6.1", "caution": "Some of these results are doubtful; see the notes after them.", "values": {"volume": 28.97, "a": 10.854, "b": 22.795, "c": 8.43}}, {"method": "BLYP", "program": "our DFT code", "caution": "Some of these results are doubtful; see the notes after them.", "values": {"volume": 32.5, "a": 11.226, "b": 23.677, "c": 8.804}, "vCPU_hours": 0.18, "longest_run": "Our DFT code, BLYP relaxation (18 atoms, 20 k-points, 8 steps): 27 s on 4 vCPUs (AMD EPYC)"}, {"method": "PBE", "program": "VASP 6.6.1", "caution": "Some of these results are doubtful; see the notes after them.", "values": {"volume": 29.65, "a": 11.055, "b": 23.033, "c": 8.385}}, {"method": "PBE", "program": "our DFT code", "caution": "Some of these results are doubtful; see the notes after them.", "values": {"volume": 29.72, "a": 11.049, "b": 23.042, "c": 8.403}, "vCPU_hours": 0.14, "longest_run": "Our DFT code, PBE relaxation (18 atoms, 20 k-points, 9 steps): 26 s on 4 vCPUs (AMD EPYC)"}, {"method": "PBEsol", "program": "our DFT code", "values": {"volume": 26.29, "a": 11.512, "b": 22.52, "c": 7.301}, "vCPU_hours": 0.23, "longest_run": "Our DFT code, PBEsol single point with band energies (18 atoms, 20 k-points, bands at 55 k-points): 21 s on 16 vCPUs (Intel Xeon)"}, {"method": "PBEsol", "program": "VASP 6.6.1", "values": {"volume": 26.06, "a": 11.58, "b": 22.511, "c": 7.196}}, {"method": "revPBE", "program": "our DFT code", "caution": "Some of these results are doubtful; see the notes after them.", "values": {"volume": 31.6, "a": 11.033, "b": 23.381, "c": 8.82}, "vCPU_hours": 0.15, "longest_run": "Our DFT code, revPBE relaxation (18 atoms, 20 k-points, 8 steps): 26 s on 4 vCPUs (AMD EPYC)"}, {"method": "RPBE", "program": "our DFT code", "caution": "Some of these results are doubtful; see the notes after them.", "values": {"volume": 31.83, "a": 11.081, "b": 23.443, "c": 8.823}, "vCPU_hours": 0.15, "longest_run": "Our DFT code, RPBE relaxation (18 atoms, 20 k-points, 8 steps): 27 s on 4 vCPUs (AMD EPYC)"}], "GGAs with dispersion forces": [{"method": "BEEF-vdW", "program": "VASP 6.6.1", "values": {"volume": 27.88, "a": 11.872, "b": 23.039, "c": 7.34}}, {"method": "optB86b-vdW", "program": "VASP 6.6.1", "values": {"volume": 25.37, "a": 11.814, "b": 22.589, "c": 6.845}}, {"method": "optB88-vdW", "program": "VASP 6.6.1", "values": {"volume": 25.75, "a": 11.892, "b": 22.728, "c": 6.859}}, {"method": "PBE+D3", "program": "our DFT code", "values": {"volume": 25.2, "a": 11.787, "b": 22.532, "c": 6.832}, "vCPU_hours": 0.19, "longest_run": "Our DFT code, PBE+D3 single point with band energies (18 atoms, 20 k-points, bands at 42 k-points): 21 s on 4 vCPUs (AMD EPYC)"}, {"method": "rev-vdW-DF2", "program": "VASP 6.6.1", "values": {"volume": 25.55, "a": 11.835, "b": 22.638, "c": 6.865}}, {"method": "revPBE+D3", "program": "our DFT code", "values": {"volume": 24.51, "a": 11.716, "b": 22.388, "c": 6.727}, "vCPU_hours": 0.14, "longest_run": "Our DFT code, revPBE+D3 single point with band energies (18 atoms, 20 k-points, bands at 42 k-points): 21 s on 4 vCPUs (AMD EPYC)"}, {"method": "rVV10", "program": "VASP 6.6.1", "values": {"volume": 25.9, "a": 11.971, "b": 22.841, "c": 6.819}}, {"method": "vdW-DF-cx", "program": "VASP 6.6.1", "values": {"volume": 25.29, "a": 11.754, "b": 22.509, "c": 6.881}}, {"method": "vdW-DF2", "program": "VASP 6.6.1", "values": {"volume": 28.19, "a": 12.252, "b": 23.435, "c": 7.069}}, {"method": "vdW-DF3-opt2", "program": "VASP 6.6.1", "values": {"volume": 25.23, "a": 11.813, "b": 22.574, "c": 6.813}}], "meta-GGAs": [{"method": "LAK", "program": "VASP 6.6.1", "values": {"volume": 26.71, "a": 11.942, "b": 22.899, "c": 7.032}}, {"method": "MS2", "program": "VASP 6.6.1", "caution": "Some of these results are doubtful; see the notes after them.", "values": {"volume": 28.27, "a": 10.901, "b": 22.671, "c": 8.234}}, {"method": "OFR2", "program": "VASP 6.6.1", "values": {"volume": 25.68, "a": 11.669, "b": 22.515, "c": 7.039}}, {"method": "revTPSS", "program": "VASP 6.6.1", "caution": "Some of these results are doubtful; see the notes after them.", "values": {"volume": 28.86, "a": 10.888, "b": 22.764, "c": 8.384}}, {"method": "r²SCAN", "program": "our DFT code", "values": {"volume": 26.84, "a": 11.637, "b": 22.697, "c": 7.318}, "vCPU_hours": 0.43, "longest_run": "Our DFT code, r²SCAN single point with band energies (18 atoms, 20 k-points, bands at 60 k-points): 1.8 min on 4 vCPUs (Intel Xeon Platinum 8488C)"}, {"method": "r²SCAN", "program": "VASP 6.6.1", "values": {"volume": 26.81, "a": 11.673, "b": 22.712, "c": 7.28}}, {"method": "r²SCAN", "program": "ABINIT 10.8.3", "values": {"volume": 26.87, "a": 11.692, "b": 22.731, "c": 7.28}}, {"method": "r²SCAN+D3", "program": "our DFT code", "values": {"volume": 25.35, "a": 11.76, "b": 22.523, "c": 6.891}, "vCPU_hours": 0.23, "longest_run": "Our DFT code, r²SCAN+D3 single point (18 atoms, 20 k-points, spin-polarised): 26 s on 4 vCPUs (AMD EPYC)"}, {"method": "r²SCAN+D4", "program": "our DFT code", "values": {"volume": 25.55, "a": 11.759, "b": 22.551, "c": 6.937}, "vCPU_hours": 0.22, "longest_run": "Our DFT code, r²SCAN+D4 single point (18 atoms, 20 k-points, spin-polarised): 24 s on 4 vCPUs (AMD EPYC)"}, {"method": "r²SCAN+rVV10", "program": "our DFT code", "values": {"volume": 25.34, "a": 11.761, "b": 22.524, "c": 6.886}, "vCPU_hours": 0.27, "longest_run": "Our DFT code, r²SCAN+rVV10 single point with band energies (18 atoms, 20 k-points, bands at 55 k-points): 52 s on 4 vCPUs (Intel Xeon 6975P-C)"}, {"method": "r²SCAN-L", "program": "VASP 6.6.1", "values": {"volume": 26.5, "a": 11.699, "b": 22.674, "c": 7.193}}, {"method": "SCAN", "program": "VASP 6.6.1", "values": {"volume": 26.35, "a": 11.708, "b": 22.667, "c": 7.15}}], "hybrid functionals": [{"method": "B3LYP", "program": "our DFT code", "caution": "Some of these results are doubtful; see the notes after them.", "values": {"volume": 30.88, "a": 11.116, "b": 23.29, "c": 8.588}, "vCPU_hours": 1.1, "longest_run": "Our DFT code, B3LYP relaxation (18 atoms, 15 k-points, 8 steps): 76 s on 16 vCPUs (AMD EPYC)"}, {"method": "HSE06", "program": "our DFT code", "caution": "Some of these results are doubtful; see the notes after them.", "values": {"volume": 28.86, "a": 10.95, "b": 22.794, "c": 8.325}, "vCPU_hours": 1.4, "longest_run": "Our DFT code, HSE06 relaxation (18 atoms, 15 k-points, 7 steps): 2.7 min on 16 vCPUs (Intel Xeon)"}, {"method": "HSE06", "program": "VASP 6.6.1", "caution": "Some of these results are doubtful; see the notes after them.", "values": {"volume": 28.84, "a": 10.998, "b": 22.782, "c": 8.288}}, {"method": "HSE06+D3", "program": "our DFT code", "values": {"volume": 24.52, "a": 11.674, "b": 22.305, "c": 6.781}, "vCPU_hours": 0.61, "longest_run": "Our DFT code, r²SCAN+rVV10 relaxation (18 atoms, 20 k-points, 7 steps): 49 s on 4 vCPUs (Intel Xeon 6975P-C)"}, {"method": "HSEsol", "program": "our DFT code", "caution": "Some of these results are doubtful; see the notes after them.", "values": {"volume": 27.45, "a": 10.909, "b": 22.503, "c": 8.05}, "vCPU_hours": 4.1, "longest_run": "Our DFT code, HSEsol relaxation (18 atoms, 15 k-points, 9 steps): 8.9 min on 16 vCPUs (AMD EPYC 9R45)"}, {"method": "PBE0", "program": "our DFT code", "caution": "Some of these results are doubtful; see the notes after them.", "values": {"volume": 28.82, "a": 10.937, "b": 22.781, "c": 8.328}, "vCPU_hours": 1.0, "longest_run": "Our DFT code, PBE0 relaxation (18 atoms, 15 k-points, 7 steps): 77 s on 16 vCPUs (AMD EPYC)"}, {"method": "r²SCAN0", "program": "our DFT code", "values": {"volume": 27.7, "a": 11.09, "b": 22.596, "c": 7.959}, "vCPU_hours": 1.3, "longest_run": "Our DFT code, r²SCAN0 relaxation (18 atoms, 15 k-points, 8 steps): 1.9 min on 16 vCPUs (AMD EPYC)"}, {"method": "r²SCANh", "program": "our DFT code", "values": {"volume": 27.76, "a": 11.197, "b": 22.659, "c": 7.876}, "vCPU_hours": 1.1, "longest_run": "Our DFT code, r²SCANh relaxation (18 atoms, 15 k-points, 10 steps): 1.9 min on 16 vCPUs (AMD EPYC)"}]}, "notes_on_the_results": {"notes_on_several_methods": [{"methods": ["AM05", "BLYP", "PBE", "revPBE", "RPBE", "MS2", "revTPSS", "B3LYP", "HSE06", "HSEsol", "PBE0"], "note": "Its relaxation moved far from the starting structure, so its bonding may differ from the real crystal's."}]}}